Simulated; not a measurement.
{"fragment": "AlCpCl", "formula": "AlC5H5Cl", "abbreviations": {"Cp": "cyclopentadienyl, C5H5"}, "face": "η₂-CuAl(001)", "about": "Part of a network of reactions for the thermal atomic layer deposition of CuAl on itself. The slab was cut from the crystal at rev-vdW-DF2's lattice (a = 12.064, b = 4.085, c = 6.914 Å), and is 11.3 Å thick, with its lowest 70% of atoms held and Al and Cu outermost. That cell is monoclinic, with β = 124.9°. In rev-vdW-DF2 it had the lowest surface energy of 43 endings of 6 low-index faces that aren't polar, each in its smallest cell, at chemical potentials midway between those of the film's equilibria with its two neighbouring solids. In rev-vdW-DF2's tests of this slab with Cl, CO and an adatom, a finer k-mesh than the energies' moved an energy of adsorption by up to 0.02 eV (1.6%), a wider cell (where the site was the same) by 0.01 eV (1.1%), and more held layers by 0.05 eV (3.6%), where the percentages are of those energies' mean size. The film is taken to be this form of the crystal, though it may grow in another, or be amorphous.", "method": "Plane-wave PAW DFT. rev-vdW-DF2 made the structures and vibrations, from starts that learned potentials proposed, and r²SCAN+rVV10, optB88-vdW and RPBE are single points on those structures. optB88-vdW is close kin to rev-vdW-DF2, so their agreement shows little, and RPBE has no dispersion, so it binds large fragments too weakly. A star marks what is adsorbed. Each fragment is alone in its cell on a clean face, where a film that grows is crowded and rough. Energies are electronic, with no zero-point energy unless they say so. The slab is Al60Cu55, with its lowest 80 atoms held, in a cell of 1.23 nm² by 30 Å, with a dipole correction. Its k-mesh is 2×2 shifted for structures and 3×3 shifted for energies, which are extrapolated from a Gaussian smearing of 0.2 eV. Each energy had a search for lower electronic states. rev-vdW-DF2's also tested for a magnet, and the other methods have spin only where it found one. Free molecules and solids were relaxed in rev-vdW-DF2 too, in cells and meshes of their own, and each method has one cutoff for them and the slab. Atoms count as bonded within 1.22 times the sum of their covalent radii plus 0.1 Å, and hollows of different stacking aren't told apart. Wavenumbers are with the slab held still, so by the reduced mass the stretch of a bond to one of its atoms is too low, by up to about half where that atom is much the lighter.", "search": "The learned potential PET-MAD relaxed 112 starts, which were made by docking it at random sites. It then tried 96 changes to the lowest. Another learned potential relaxed 144 more starts. DFT relaxed 5 of the proposed structures.", "known_errors": ["Against 9 binding energies of H, O and small molecules on Ru, Rh and Ir, derived from measurements, the mean absolute error was 0.33 eV (29% of the mean size) in rev-vdW-DF2, 0.49 (43%) in r²SCAN+rVV10, 0.33 (29%) in optB88-vdW and 0.29 (25%) in RPBE. In rev-vdW-DF2, all of them were too strong. RPBE's error is mostly that of NH₃ and two alkanes, which it binds too weakly or not at all. In rev-vdW-DF2, 7 differences between them of over 0.2 eV (0.61 on average) were 25% off, and 100% had the right sign. So rev-vdW-DF2 missed our pass mark (0.2 eV and 25%, with differences under 50% off and 85% right in sign). Trends between faces are barely tested. No measured case had a halogen, a precursor or a large ligand, or was on Mo or a compound.", "In all 26 whole reactions that were checked against tabulated enthalpies (of metal halides, carbonyls and RuO₄), all four methods put the way from the gaseous precursor to the film too far uphill, by a mean 1.6 to 1.9 eV a molecule (47% to 57% of the mean size). Their spread doesn't show this error, and how it's shared among the steps is unknown.", "A random 75 early fragments were searched again, about three times as hard and from another seed. In rev-vdW-DF2 that found a state over 0.1 eV lower (3% of a mean formation energy) in 6 of them, by at most 0.8 eV. The larger ones among them had had about 50 to 65 starts on PET-MAD, where later ones have 112."], "first_starts_that_became_something_else_on_PET-MAD": {"Al(Cp)* + Cl*": 3, "AlCl* + (Cp)*": 1}, "formation_energy_eV": {"reaction": "Al(solid) + 5 CH4(g) + HCl(g) → AlCpCl* + 8 H2(g)", "rev-vdW-DF2": 3.56, "r²SCAN+rVV10": 4.2, "optB88-vdW": 3.33, "RPBE": 4.99, "range": "1.66 eV, 41% of their mean size (0.87 eV without RPBE)", "signs": "agree"}, "in_rev-vdW-DF2": {"bonded": "Al to 1 Cu; Cl to 1 Al", "bonds_to_the_slab_Å": {"Al1–Cu(s)": [2.31], "Cl12–Al(s)": [2.31]}, "own_bonds_Å": {"Al1–C2": 2.19, "Al1–C4": 2.35, "C2–C4": 1.43, "Al1–C6": 2.44, "C4–C6": 1.41, "Al1–C8": 2.33, "C6–C8": 1.42, "Al1–C10": 2.19, "C2–C10": 1.43, "C8–C10": 1.43, "Al1–Cl12": 2.61}, "bader_charge_e": -0.01, "bader_charges_e": {"Al1": 1.63, "C2": -0.28, "C4": -0.18, "C6": -0.14, "C8": -0.19, "C10": -0.27, "Cl12": -0.88}, "work_function_eV": {"clean": 4.09, "with_it": 3.71}, "d_band_centre_of_the_bonded_atoms_when_clean_eV": -3.45, "largest_move_of_a_slab_atom_Å": 0.21, "poses_and_their_eV_above_it_on_the_structures_mesh": [["Al to 1 Cu; Cl to 1 Al", 0.0], ["Al to 1 Al and 1 Cu; Cl to 1 Al", 0.0]], "structure_Å": "Al1 0.00 0.00 2.28; C2 -0.48 0.48 4.36; H3 -0.05 1.39 4.78; C4 -1.77 0.34 3.78; H5 -2.49 1.14 3.63; C6 -1.93 -1.01 3.37; H7 -2.79 -1.42 2.84; C8 -0.74 -1.71 3.68; H9 -0.54 -2.76 3.47; C10 0.16 -0.80 4.31; H11 1.16 -1.03 4.67; Cl12 2.44 0.90 2.40; Cu(s) -0.18 0.06 -0.03; Al(s) 2.37 0.31 0.17"}, "run_times": ["a search for a fragment's poses with the learned potential PET-MAD (127 atoms): 775 s on 16 vCPUs (Intel Xeon).", "relaxations with a learned potential, and not DFT (127 atoms): 25 s on one shared H100.", "rev-vdW-DF2 relaxation of a slab, 6 runs (115 to 127 atoms): 109 to 1,413 s each on 16 vCPUs (AMD EPYC, Intel Xeon).", "rev-vdW-DF2 single point on a slab, with a search for lower electronic states, 3 runs (115 to 127 atoms): 36 to 914 s each on 16 vCPUs (AMD EPYC, Intel Xeon).", "r²SCAN+rVV10 single point on a slab, with a search for lower electronic states, 2 runs (115 to 127 atoms): 228 to 487 s each on 16 vCPUs (AMD EPYC, Intel Xeon).", "optB88-vdW single point on a slab, with a search for lower electronic states, 2 runs (115 to 127 atoms): 91 to 135 s each on 16 vCPUs (AMD EPYC, Intel Xeon).", "RPBE single point on a slab, with a search for lower electronic states, 2 runs (115 to 127 atoms): 85 to 92 s each on 16 vCPUs (AMD EPYC).", "rev-vdW-DF2 force constants of an adsorbate by finite differences in the DFT code, 2 runs (127 atoms): 824 to 1,191 s each on 16 vCPUs (AMD EPYC)."]}